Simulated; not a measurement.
{"formula": "TlAg4F7", "space_group": "P-1", "property": "relaxed structure and formation energy", "method": {"name": "r²SCAN", "program": "our DFT code", "known_error": "On oxides and halides in our tests, it missed measured formation enthalpies by 0.07 eV per atom and volumes by 1% on average. Its competing phases and elements may have used any of our builds. Put on one zero, their energies agreed within 0.13 meV per atom in nine of ten, but about one magnetic run in fifty ended in another state."}, "notes": ["The values with spin–orbit coupling rest on a further run, with no atom moved. All the others leave it out. In our tests on six compounds, our DFT code and VASP differed by 0.01 eV per atom on average in the coupling's effect on the formation energy.", "The hull is built from a list of measured and predicted phases of these elements, in the same method. Most of those were relaxed by a learned potential and then loosely by DFT, which in a few left the potential's cell as it was.", "In our tests the cohesive energies of 22 transition metals missed by 0.4 eV per atom on average, and a compound carries its elements' errors in proportion.", "Without spin–orbit coupling, which lowers free atoms of Tl, Pb, Bi and Po, the cohesive energy is too high.", "A label such as Ag1 counts that element's sites, in the structure's order.", "The formation energy is relative to hcp Tl, fcc Ag and F₂ molecules.", "r²SCAN puts Cu's and Ag's filled d levels too high, so such a compound's gap is typically 1 to 2 eV too narrow, and can close."], "caution": "Some of these results are doubtful; see the notes after them.", "values": {"formation_energy_eV_per_atom": -1.406, "energy_above_hull_meV_per_atom": 58, "cohesive_energy_eV_per_atom": 3.05, "band_gap_eV": 0.33, "gap_is_direct": false, "least_direct_gap_eV": 0.74, "density_g_per_cm3": 6.9, "volume_Å3_per_atom": 15.41, "magnetic_order": "none", "formation_energy_with_spin_orbit_eV_per_atom": -1.393, "band_gap_with_spin_orbit_eV": 0.29, "least_direct_gap_with_spin_orbit_eV": 0.69, "dimensions_of_bonding": 3, "is_polar": false, "nearest_neighbours_Å": {"Tl–F": 2.15, "Ag–F": 2.23}, "neighbours": {"Tl": "6 F (2 at 2.15, 2 at 2.16 and 2 at 2.20 Å) [TlF₆ octahedron]", "Ag1": "6 F at 2.23 to 2.82 Å and 3 Ag (1 at 2.91, 1 at 3.01 and 1 at 3.03 Å) [1 more F at 3.19 Å]", "Ag2": "5 F at 2.28 to 2.65 Å and 1 Ag at 2.91 Å [1 more F at 3.13 Å]", "F1": "2 Tl at 2.20 Å (180° apart)", "F2": "1 Tl at 2.15 Å and 3 Ag (1 at 2.28, 1 at 2.53 and 1 at 2.61 Å)", "F3": "1 Tl at 2.16 Å and 3 Ag (1 at 2.32, 1 at 2.49 and 1 at 2.82 Å)", "F4": "5 Ag at 2.23 to 2.75 Å"}, "shortest_distances_of_other_pairs_Å": {"Tl–Ag": 3.77}, "lowest_mixture_of_other_formulas": [{"formula": "TlAg2F5", "space_group": "Pnma", "share_of_atoms": 0.667, "formation_energy_eV_per_atom": -1.617, "structure_is_from": "Alexandria"}, {"formula": "AgF", "space_group": "P6_3/mmc", "share_of_atoms": 0.333, "formation_energy_eV_per_atom": -1.159, "structure_is_from": "our own calculations"}], "energy_above_that_mixture_meV_per_atom": 58}, "structure": {"cell": {"a": 4.405, "b": 5.614, "c": 8.658, "alpha": 61.52, "beta": 89.33, "gamma": 80.35}, "sites": [["Tl", "1a", 0, 0, 0], ["Ag", "2i", 0.1283, 0.7368, 0.4938], ["Ag", "2i", 0.4578, 0.271, 0.2443], ["F", "1d", 0.5, 0, 0], ["F", "2i", 0.092, 0.6138, 0.2399], ["F", "2i", 0.0469, 0.797, 0.8407], ["F", "2i", 0.3861, 0.2111, 0.5648]], "relaxed_in": "r²SCAN", "before_relaxation": {"source": "a calculated one from the Alexandria database", "space_group": "P-1", "cell": {"a": 4.41, "b": 5.831, "c": 8.594, "alpha": 70.76, "beta": 85.47, "gamma": 84.53}, "sites": [["Tl", "1a", 0, 0, 0], ["Ag", "2i", 0.1414, 0.7564, 0.4876], ["Ag", "2i", 0.4432, 0.4001, 0.18], ["F", "1d", 0.5, 0, 0], ["F", "2i", 0.0498, 0.6803, 0.2178], ["F", "2i", 0.0666, 0.767, 0.8408], ["F", "2i", 0.3628, 0.2622, 0.4784]]}}, "notes_on_the_results": {"notes": ["DFT reaches this structure both by itself and after a learned potential has taken the relaxation's first steps. No distortion of lower symmetry was looked for, except any that an order of spins or orbitals brings, so the crystal may be unstable against one.", "With a gap as narrow as this crystal's, r²SCAN can put the wrong valley lowest, as it does in Ge.", "The crystal's relaxation moved far from the starting structure.", "Through its 6 F, Tl shares edges with 2 Ag, and corners with 2 Tl (Tl–F–Tl 180°) and 8 Ag. Through its 6 F, Ag1 shares a face with 1 Ag, edges with 1 Tl and 5 Ag, and corners with 1 Tl and 4 Ag (Ag–F–Ag 72 to 157°). Through its 5 F, Ag2 shares edges with 5 Ag, and corners with 3 Tl and 4 Ag (Ag–F–Ag 72 to 153°).", "The AgF in the mixture lies 20 meV per atom below a measured form, which is in space group Fm-3m (COD 9008598).", "No lower state came from starting with parallel or opposed spins.", "The band gap is indirect, from the zone-boundary point k = (0.5, 0, −0.5) to Γ. The least direct gap lies at Γ. Here k is in the reciprocal axes of the conventional cell."]}, "run_times": {"relaxation_and_ground_state": ["The learned potential PET-MAD, first guess at the structure, which DFT may not use (12 atoms): 18 s on 4 vCPUs (Intel Xeon).", "Our DFT code, r²SCAN single point, 5 runs (12 atoms): from 10 s (72 k-points, light settings) to 27 s (60 k-points, spin-polarised) on 4 vCPUs (Intel Xeon), summing to 86 s.", "Our DFT code, r²SCAN single point, 6 runs: from 7 s (12 atoms, 72 k-points, spin-polarised, light settings) to 22 s (12 atoms, 240 k-points) on 16 vCPUs (Intel Xeon), summing to 85 s.", "Our DFT code, r²SCAN relaxation, 3 runs (12 atoms): from 7 s (84 k-points, 9 steps) to 20 s (112 k-points, 8 steps) on 16 vCPUs, summing to 35 s.", "Our DFT code, r²SCAN single point with band energies, 2 runs (12 atoms, 140 k-points): 8 s (bands at 29 k-points) and 20 s (bands at 371 k-points) on 16 vCPUs (Intel Xeon).", "Our DFT code, r²SCAN+SOC single point with band energies (12 atoms, 72 k-points, bands at 14 k-points): 21 s on 16 vCPUs (Intel Xeon).", "Together these used 52 vCPU-minutes."]}}